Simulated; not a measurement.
{"formula": "Sb2Se2S", "space_group": "R3m", "property": "effective masses", "method": {"name": "r²SCAN+rVV10 without spin–orbit coupling or phonons, as the bare bands' conductivity masses, averaged over each edge's carriers at 300 K", "program": "The DFT code and BoltzTraP2 26.3.1", "known_error": "In our tests against HSE06 with spin–orbit coupling, r²SCAN's mean masses were 8% off for the electrons of 12 semiconductors and 13% off for the holes of nine, which were mostly too light."}, "notes": ["A carrier's mass is the harmonic mean over directions.", "The distance to the next band is the least at one k-point, among the states within 0.1 eV of the edge.", "Spin–orbit coupling on its heavy atoms can change the masses markedly.", "The remaining notes are on the crystal's structure and ground state.", "Without spin–orbit coupling, a narrow gap in r²SCAN+rVV10 of a compound of Sb, Te, Hg or Tl can be too wide as well as too narrow.", "With spin–orbit coupling a gap in r²SCAN+rVV10 is usually too narrow, so it needn't be nearer the real one than the gap without."], "caution": "The crystal's structure or ground state is in some doubt; see the notes after the results.", "values": {"electron_mass_mₑ": 0.26, "electron_masses_by_direction_mₑ": {"in the ab plane": 0.19, "along c": 1.1}, "electron_density_of_states_mass_mₑ": 0.3, "effective_density_of_conduction_states_at_300_K_per_cm3": 4.2e+18, "conduction_bottom_at": "Γ", "distance_to_the_next_conduction_band_eV": 0.69, "hole_mass_mₑ": 0.53, "hole_masses_by_direction_mₑ": {"in the ab plane": 0.52, "along c": 0.54}, "hole_density_of_states_mass_mₑ": 0.78, "effective_density_of_valence_states_at_300_K_per_cm3": 1.7e+19, "valence_top_at": "Γ", "distance_to_the_next_valence_band_eV": 0.94}, "structure": {"cell": {"a": 3.983, "c": 28.615}, "sites": [["Sb", "3a", 0, 0, 0], ["Sb", "3a", 0, 0, 0.2004], ["Se", "3a", 0, 0, 0.388], ["Se", "3a", 0, 0, 0.5997], ["S", "3a", 0, 0, 0.8189]], "relaxed_in": "r²SCAN+rVV10", "starting_structure": "a calculated one from the Alexandria database"}, "ground_state": {"method": "r²SCAN+rVV10", "program": "dft", "energy_above_hull_meV_per_atom": 47, "magnetic_order": "none"}, "notes_on_the_results": {"notes": ["The remaining notes are on the crystal's structure and ground state.", "Another structure of this formula, one from OQMD in space group R-3m, lies 23 meV per atom below the crystal."]}, "run_times": {"this_property": ["r²SCAN+rVV10 single point with band energies, 2 runs (5 atoms, 242 k-points): 13 s (bands at 60 k-points) and 18 s (bands at 172 k-points) on 4 vCPUs (AMD EPYC).", "r²SCAN+rVV10 single point with band energies, 4 runs (5 atoms, 242 k-points): from 7 s (bands at 245 k-points) to 13 s (bands at 320 k-points) on 16 vCPUs (AMD EPYC), summing to 36 s.", "BoltzTraP2, band interpolation and Boltzmann transport (5 atoms, 2 bands, 704 irreducible k-points): 42 s on 4 vCPUs (AMD EPYC).", "Together these used 14 vCPU-minutes."]}}